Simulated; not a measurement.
{"reaction": "SiEt4 → SiHEt3 + C2H4", "what": "β-Hydride elimination from Et in tetraethylsilane, in the gas", "ligands": {"Et": "ethyl"}, "about": "Each species is calculated as one uncharged molecule in vacuum, in its lowest form found, whatever its form in a real solid, liquid or vapour. Molecules are chosen to fill series, and some have never been made.", "series": ["β-Hydride elimination from Et in MEt4, in the gas", "β-Hydride elimination from X in SiX4, in the gas", "β-Hydride elimination from Et in SiEtZ3, in the gas"], "method": {"program": "The DFT code, in Gaussian basis sets, with all electrons and scalar relativity (X2C).", "structures": "Shapes, conformers and spins were searched with the learned potential OrbMol-v2. The lowest few of each spin were then relaxed in PBE0-D3(BJ), which also gave the harmonic vibrations. That used x2c-TZVPPall on C and H, and the energies' basis on other atoms.", "energies": "Single points on those structures, each with a search for lower electronic states, in x2c-TZVPPall (quadruple zeta from K on) with added diffuse functions, and with no counterpoise correction. Open shells are unrestricted, and so is a singlet where that lowers it. Each species has the spin that is lowest in ωB97M-V, which is the main method. ωB97M(2) is a double hybrid.", "CCSD(T)": "On restricted Hartree–Fock orbitals, in x2c-TZVPPall, plus MP2's change on going to x2c-QZVPPall with added diffuse functions. Hf to Hg instead have cc-pwCVTZ-PP and cc-pwCVQZ-PP, with core potentials. The valence is correlated, with any shells just under it, and the rest is frozen. It isn't extrapolated to a complete basis.", "thermal_terms": "An ideal gas at 1 bar, of rigid rotors with PBE0-D3(BJ)'s unscaled harmonic vibrations. The entropy of modes under about 100 cm⁻¹ is damped by Grimme's formula. Only one conformer counts, so entropies and free energies of floppy molecules are rough. All the methods share these terms, and the spin–orbit shift.", "charges_and_bond_orders": "Intrinsic charges and spin populations come from the DFT code's own form of intrinsic atomic orbitals, and bond orders are Wiberg–Mayer indices in similar orbitals.", "spin_orbit_coupling": "Only degenerate radicals' first-order lowering is counted, from their PBE0 orbitals, or for a free atom from the DFT code's built-in PBE atom."}, "check_against_measurements": "This kind of step is unchecked, as the check had no such case. On 16 measured enthalpies of reductive elimination (of H2, CH4, SiH4 or a halogen, mostly from groups 13 and 14), ωB97M-V is off by a mean of 11 kJ/mol (3.7%), and passes the marks that were set beforehand.", "check_of_the_search": "Of 139 random reactions that were searched again, with 2.5 times the effort and other random starts, 0 of 263 species and 2 of 32 saddles came out over 4 kJ/mol lower. The largest fall in a barrier was 41 kJ/mol (13%). The reaction enthalpies moved by a mean of 0.1 kJ/mol (0.04%). That leaves out 1 whose repeat hadn't ended.", "products_less_reactants": {"enthalpy_at_298_K_kJ_per_mol": {"ωB97M-V": 131.0, "PBE0-D3(BJ)": 142.9, "r²SCAN-D4": 133.8, "ωB97M(2)": 130.1, "CCSD(T)": 125.2}, "agreement": "The 5 values agree on its sign. They span 18 kJ/mol, or 14% of ωB97M-V's.", "its_parts_kJ_per_mol": {"ωB97M-V electronic energy": 145.7, "spin–orbit shift": 0.0, "PBE0-D3(BJ) zero-point energy": -16.5, "heating to 298 K": 1.9}, "PBE0-D3(BJ)_entropy_at_298_K_J_per_mol_K": 169, "ωB97M-V_Gibbs_energy_at_1_bar_kJ_per_mol": {"298 K": 81, "500 K": 45, "700 K": 11}, "D3(BJ)_dispersion's_part_of_PBE0's_value_kJ_per_mol": 15.5}, "barrier": {"path": "One step, in the reactant's spin, in which a hydrogen moves from the ligand's β carbon to the centre, through a four-membered ring. No other mechanism was searched, and one may be faster.", "search": "It's the lowest found in 40 tries with the learned potential OrbMol-v2, refined in PBE0-D3(BJ). It was followed downhill to both sides in PBE0-D3(BJ) too.", "check_against_measurements": "This reaction counts as unchecked, as the check had too few cases like it. A check on 9 measured activation energies (of β-hydride elimination from alkyls of B, Al and Ga, and of the decay of SiH4, Si2H6 and GeH4) missed its marks, as only 5 gave a saddle in PBE0. With ωB97M-V added for such saddles, 9 of the same cases give one, and ωB97M-V is off by a mean of 10 kJ/mol (6.3%), and most on Si2H6, whose saddle lies under its products. Its changes between like molecules are 83% off, and too few are clear for a verdict.", "from_the_separate_reactants_to_the_saddle_without_tunnelling": {"enthalpy_at_298_K_kJ_per_mol": {"ωB97M-V": 359.4, "PBE0-D3(BJ)": 352.0, "r²SCAN-D4": 344.4, "ωB97M(2)": 365.2, "CCSD(T)": 365.1}, "agreement": "The 5 values agree on its sign. They span 21 kJ/mol, or 6% of ωB97M-V's.", "its_parts_kJ_per_mol": {"ωB97M-V electronic energy": 374.7, "spin–orbit shift": 0.0, "PBE0-D3(BJ) zero-point energy": -13.4, "heating to 298 K": -1.9}, "PBE0-D3(BJ)_entropy_at_298_K_J_per_mol_K": 0, "ωB97M-V_Gibbs_energy_at_1_bar_kJ_per_mol": {"298 K": 359, "500 K": 357, "700 K": 355}, "D3(BJ)_dispersion's_part_of_PBE0's_value_kJ_per_mol": -1.5}, "saddle_in_PBE0-D3(BJ)": {"imaginary_wavenumber_cm⁻¹": 829, "breaking": [{"bond": "C–H", "length_Å": 1.416, "order": 0.4}, {"bond": "Si–C", "length_Å": 2.313, "order": 0.26}], "forming": [{"bond": "Si–H", "length_Å": 1.625, "order": 0.39}], "moving_hydrogen's_intrinsic_charge_e": -0.05, "centre's_intrinsic_charge_e": 1.19, "atoms_Å": "Si 0.000 0.000 0.000; C -0.076 0.734 2.189; C 1.273 0.450 1.878; H -1.014 0.554 1.143; H -0.628 0.059 2.839; H -0.395 1.767 2.307; H 1.710 -0.454 2.276; H 1.944 1.281 1.715; C -2.418 1.079 -1.195; C -1.576 -0.186 -1.098; H -3.315 0.938 -1.803; H -2.751 1.408 -0.205; H -1.857 1.909 -1.633; H -2.187 -1.007 -0.705; H -1.255 -0.504 -2.099; C 0.208 -2.742 -0.948; C 0.640 -1.772 0.147; H 0.663 -3.724 -0.797; H -0.873 -2.881 -0.972; H 0.510 -2.395 -1.938; H 1.729 -1.709 0.192; H 0.333 -2.147 1.129; C 2.388 0.959 -1.242; C 0.961 1.362 -0.882; H 2.402 0.105 -1.924; H 2.952 0.675 -0.352; H 2.923 1.774 -1.733; H 0.967 2.261 -0.260; H 0.407 1.619 -1.791"}}, "rates": {"method": "Transition-state theory for this one path, with no tunnelling or recrossing. It's capped where the step or its reverse would outrun the collisions of hard spheres 5 Å across. It's the forward rate alone, in the high-pressure limit, so a small molecule at a reactor's pressure can be far slower, and a surface far faster. The rates aren't checked against measurements, and an error of 10 kJ/mol changes one 8-fold at 300 °C. The methods share their entropies, whose error can be tenfold too, and isn't in the spread.", "200 °C": {"log10_of_the_rate_per_s": {"ωB97M-V": -26.5, "PBE0-D3(BJ)": -25.7, "r²SCAN-D4": -24.8, "ωB97M(2)": -27.1, "CCSD(T)": -27.1}, "spread_across_methods_in_powers_of_ten": 2.3, "in_ωB97M-V": {"set_by": "the saddle", "ΔH_kJ_per_mol": 359, "log10_of_the_prefactor_of_exp(−ΔH/RT)_per_s": 13.2}}, "300 °C": {"log10_of_the_rate_per_s": {"ωB97M-V": -19.4, "PBE0-D3(BJ)": -18.7, "r²SCAN-D4": -18.1, "ωB97M(2)": -20.0, "CCSD(T)": -19.9}, "spread_across_methods_in_powers_of_ten": 1.9, "in_ωB97M-V": {"set_by": "the saddle", "ΔH_kJ_per_mol": 359, "log10_of_the_prefactor_of_exp(−ΔH/RT)_per_s": 13.3}}, "400 °C": {"log10_of_the_rate_per_s": {"ωB97M-V": -14.4, "PBE0-D3(BJ)": -13.9, "r²SCAN-D4": -13.3, "ωB97M(2)": -14.9, "CCSD(T)": -14.9}, "spread_across_methods_in_powers_of_ten": 1.6, "in_ωB97M-V": {"set_by": "the saddle", "ΔH_kJ_per_mol": 359, "log10_of_the_prefactor_of_exp(−ΔH/RT)_per_s": 13.4}}}, "species": [{"species": "SiEt4", "name": "tetraethylsilane", "formula": "C8H20Si", "spin": "singlet", "starts_relaxed": {"by the learned potential": 32, "by DFT, until clearly higher": 3}, "in_PBE0-D3(BJ)": {"bonds_to_the_centre": [{"ligand": "Et", "count": 4, "distances_Å": {"Si–C": 1.884}, "bond_order": 0.88, "relaxed_force_constant_N_per_m": 272, "ligand's_intrinsic_charge_e": -0.28}], "angles_degrees": {"C–Si–C": [109, 110]}, "centre's_charge_e": {"intrinsic": 1.14, "Bader": 2.81}, "dipole_moment_D": 0.0, "highest_filled_level_eV": -7.64, "orbital_gap_eV": 7.41, "zero_point_energy_kJ_per_mol": 690.2, "entropy_at_298_K_J_per_mol_K": 475, "strongest_harmonic_infrared_bands_[cm⁻¹,km/mol]": [[735, 165], [745, 73], [1039, 93], [3038, 207], [3108, 273]], "atoms_Å": "Si 0.000 0.000 0.000; C 0.642 1.470 2.382; C 1.039 0.254 1.551; H -0.393 1.399 2.725; H 0.727 2.394 1.806; H 1.270 1.582 3.269; H 0.973 -0.655 2.159; H 2.090 0.328 1.252; C -2.111 -1.330 1.420; C -1.816 -0.175 0.469; H -1.566 -1.222 2.361; H -3.173 -1.397 1.666; H -1.817 -2.290 0.988; H -2.399 -0.286 -0.451; H -2.148 0.771 0.911; C 1.610 1.725 -1.638; C 0.185 1.482 -1.149; H 1.994 0.866 -2.193; H 1.673 2.593 -2.298; H 2.294 1.901 -0.804; H -0.191 2.369 -0.628; H -0.486 1.339 -2.002; C -0.152 -1.880 -2.165; C 0.592 -1.562 -0.872; H -1.221 -2.019 -1.989; H -0.049 -1.072 -2.894; H 0.220 -2.792 -2.637; H 0.504 -2.399 -0.171; H 1.664 -1.459 -1.069"}}, {"species": "SiHEt3", "name": "triethylsilane", "formula": "C6H16Si", "spin": "singlet", "starts_relaxed": {"by the learned potential": 32, "by DFT, until clearly higher": 3}, "in_PBE0-D3(BJ)": {"bonds_to_the_centre": [{"ligand": "H", "count": 1, "distances_Å": {"Si–H": 1.497}, "bond_order": 0.92, "relaxed_force_constant_N_per_m": 266, "ligand's_intrinsic_charge_e": -0.15}, {"ligand": "Et", "count": 3, "distances_Å": {"Si–C": 1.881}, "bond_order": 0.9, "relaxed_force_constant_N_per_m": 275, "ligand's_intrinsic_charge_e": -0.28}], "angles_degrees": {"C–Si–C": [110, 111], "C–Si–H": [108, 109]}, "centre's_charge_e": {"intrinsic": 0.98, "Bader": 2.78}, "dipole_moment_D": 0.61, "highest_filled_level_eV": -7.83, "orbital_gap_eV": 7.64, "zero_point_energy_kJ_per_mol": 539.5, "entropy_at_298_K_J_per_mol_K": 425, "strongest_harmonic_infrared_bands_[cm⁻¹,km/mol]": [[805, 87], [816, 132], [2157, 150], [3038, 126], [3109, 194]], "atoms_Å": "Si 0.000 0.000 0.000; H -1.104 0.374 -0.939; C -1.422 0.892 2.320; C -0.741 -0.323 1.698; H -1.865 0.659 3.291; H -0.716 1.711 2.473; H -2.221 1.272 1.678; H 0.054 -0.690 2.357; H -1.452 -1.150 1.604; C 1.495 -1.381 -2.014; C 0.839 -1.553 -0.648; H 1.946 -2.310 -2.370; H 0.771 -1.060 -2.766; H 2.285 -0.627 -1.985; H 1.580 -1.879 0.090; H 0.089 -2.351 -0.685; C 2.404 1.188 0.996; C 1.217 1.433 0.068; H 2.979 0.311 0.687; H 2.078 1.013 2.024; H 3.090 2.037 1.013; H 0.673 2.332 0.376; H 1.566 1.636 -0.950"}}, {"species": "C2H4", "name": "ethylene", "formula": "C2H4", "smiles": "C=C", "spin": "singlet"}], "run_times": ["search over shapes, conformers and spins, with the learned potential OrbMol-v2, 3 runs (6 to 29 atoms): 14 to 74 s each on 4 vCPUs (AMD EPYC).", "PBE0-D3(BJ) relaxations and vibrations, in the DFT code (29 atoms): 116 s on 16 vCPUs (AMD EPYC).", "single points in four functionals, with PBE0's charges and bond orders, in the DFT code, 2 runs (29 atoms): 79 to 102 s each on 16 vCPUs (AMD EPYC).", "PBE0-D3(BJ) relaxations and vibrations, in the DFT code (23 atoms): 107 s on 8 vCPUs (AMD EPYC).", "single points in four functionals, with PBE0's charges and bond orders, in the DFT code (23 atoms): 82 s on 8 vCPUs (AMD EPYC).", "PBE0-D3(BJ) relaxations and vibrations, in the DFT code (6 atoms): 10 s on 4 vCPUs (AMD EPYC).", "single points in four functionals, with PBE0's charges and bond orders, in the DFT code (6 atoms): 17 s on 4 vCPUs (AMD EPYC).", "CCSD(T) in a triple-zeta basis, and MP2 in a quadruple-zeta one, in the DFT code, 2 runs (29 atoms): 26 s each on one H200.", "CCSD(T) in a triple-zeta basis, and MP2 in a quadruple-zeta one, in the DFT code (23 atoms): 405 s on 16 vCPUs (AMD EPYC).", "CCSD(T) in a triple-zeta basis, and MP2 in a quadruple-zeta one, in the DFT code (6 atoms): 5 s on 4 vCPUs (AMD EPYC).", "search for the saddle point, with the learned potential OrbMol-v2 (29 atoms): 1,285 s on 4 vCPUs (AMD EPYC).", "PBE0-D3(BJ) saddle search and vibrations, in the DFT code (29 atoms): 209 s on 16 vCPUs (AMD EPYC)."]}